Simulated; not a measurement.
{"formula": "Mg3RhIn3", "space_group": "P6_3/mmc", "property": "plasma frequency and Fermi velocity", "method": {"name": "r²SCAN", "program": "The DFT code and BoltzTraP2 26.3.1", "known_error": "In our tests on 28 metals, its plasma frequencies missed the measured ones by 13% in the median and were mostly too high, most of all in the magnets Fe and FeSn, at 1.7 and 2.6 times the measured."}, "notes": ["BoltzTraP2 interpolated the bands from 1008 irreducible k-points. The sums over the Fermi surface are at 300 K, without spin–orbit coupling. The plasma frequency is Drude's, unscreened. All electrons are taken to have one mean free path λ, which isn't calculated. Correlations that make electrons heavier are left out."], "values": {"plasma_frequency_eV": 4.97, "rms_fermi_velocity_1e5_m_per_s": 7.12, "resistivity_times_mean_free_path_1e-16_ohm_m2": 15.3, "lowest_plasma_frequency_eV": 4.57, "highest_plasma_frequency_eV": 5.69, "resistivity_times_mean_free_path_along_best_axis_1e-16_ohm_m2": 12.8, "resistivity_times_mean_free_path_along_worst_axis_1e-16_ohm_m2": 17.0}, "structure": {"cell": {"a": 8.678, "c": 4.451}, "sites": [["Mg", "6h", 0.5569, 0.1138, 0.25], ["Rh", "2c", "1/3", "2/3", 0.25], ["In", "6h", 0.1495, 0.299, 0.25]], "relaxed_in": "r²SCAN", "starting_structure": "a calculated one from the Alexandria database"}, "ground_state": {"method": "r²SCAN", "program": "dft", "energy_above_hull_meV_per_atom": 42, "magnetic_order": "none"}, "notes_on_the_results": {"notes": ["The plasma frequency is 4.57 eV in the ab plane and 5.69 along c, with a root mean square of 4.97. On their own k-mesh, these sums have 0.39 states per eV and atom at the Fermi level.", "The resistivity times λ is 17.0 × 10⁻¹⁶ Ω m² in the ab plane and 12.8 along c, with a harmonic mean of 15.3."]}, "run_times": {"this_property": ["r²SCAN single point with band energies, 9 runs (14 atoms, 225 k-points): from 9 s (bands at 36 k-points) to 52 s (bands at 1,008 k-points) on 16 vCPUs (AMD EPYC), summing to 3.7 min.", "BoltzTraP2, band interpolation and Boltzmann transport, 5 runs (14 atoms, 9 bands): from 6 s (36 irreducible k-points) to 16 s (1,008 irreducible k-points) on 4 vCPUs (AMD EPYC), summing to 51 s.", "Together these used 62 vCPU-minutes."]}}